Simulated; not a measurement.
{"formula": "Sc4CuAgGa2", "space_group": "R-3m", "property": "Bader charges", "method": {"name": "r²SCAN, with Bader's analysis of the density", "program": "our DFT code", "known_error": "In our tests on over 100 crystals, our DFT code's and VASP's mean charges of an element differed by 0.01 e in the median, and by about 0.3 e at most, in perchlorates, where our DFT code's match a calculation with all the electrons."}, "notes": ["A Bader charge is not an oxidation state: in a salt it's usually smaller, and in an alloy it also counts how the atoms share the space.", "Our own script averages the atoms' charges, and gives any maximum of the density on a bond between two like atoms of a non-metal or metalloid to those atoms.", "Electrons between the atoms, as in an electride, count as an atom's unless the density has a maximum there."], "structure": {"cell": {"a": 4.726, "c": 23.123}, "sites": [["Sc", "6c", 0, 0, 0.1215], ["Sc", "6c", 0, 0, 0.3718], ["Cu", "3a", 0, 0, 0], ["Ag", "3b", 0, 0, 0.5], ["Ga", "6c", 0, 0, 0.2487]], "relaxed_in": "r²SCAN", "starting_structure": "a calculated one from the Alexandria database"}, "values": {"mean_charges_e": {"Sc": 1.48, "Cu": -1.35, "Ag": -1.32, "Ga": -1.63}, "mean_basin_volumes_Å3": {"Sc": 12.0, "Cu": 22.6, "Ag": 25.5, "Ga": 26.6}}, "ground_state": {"method": "r²SCAN", "program": "our DFT code", "energy_above_hull_meV_per_atom": 10, "magnetic_order": "none"}, "run_times": {"this_property": ["Our DFT code, r²SCAN single point with Bader charges (8 atoms, 784 k-points): 24 s on 4 vCPUs (AMD EPYC)."]}}